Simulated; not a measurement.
{"formula": "Sr2LuNbO6", "space_group": "P2_1/c", "property": "Bader charges", "method": {"name": "r²SCAN, with Bader's analysis of the density", "program": "our DFT code", "known_error": "In our tests on over 100 crystals, our DFT code's and VASP's mean charges of an element differed by 0.01 e in the median, and by about 0.3 e at most, in perchlorates, where our DFT code's match a calculation with all the electrons."}, "notes": ["A Bader charge is not an oxidation state: in a salt it's usually smaller, and in an alloy it also counts how the atoms share the space.", "Our own script averages the atoms' charges, and gives any maximum of the density on a bond between two like atoms of a non-metal or metalloid to those atoms.", "The remaining notes are on the crystal's structure and ground state.", "In a wide-gap oxide of Ti, V, Nb, Ta, Mo or W, the gap in r²SCAN is typically 0 to 15% below the measured edge of absorption, by our tests."], "caution": "The crystal's structure or ground state is in some doubt; see the notes after the results.", "values": {"mean_charges_e": {"Sr": 1.62, "Lu": 2.18, "Nb": 2.87, "O": -1.38}, "mean_basin_volumes_Å3": {"Sr": 16.4, "Lu": 11.5, "Nb": 8.8, "O": 14.1}}, "structure": {"cell": {"a": 5.774, "b": 5.826, "c": 10.004, "beta": 125.1}, "sites": [["Sr", "4e", 0.2569, 0.0327, 0.7498], ["Lu", "2a", 0, 0, 0], ["Nb", "2d", 0.5, 0, 0.5], ["O", "4e", 0.1878, 0.0193, 0.2625], ["O", "4e", 0.2648, 0.7023, 0.0383], ["O", "4e", 0.3402, 0.2255, 0.0407]], "relaxed_in": "r²SCAN", "starting_structure": "a calculated one from the Materials Project"}, "ground_state": {"method": "r²SCAN", "program": "our DFT code", "energy_above_hull_meV_per_atom": 0, "magnetic_order": "none"}, "notes_on_the_results": {"notes": ["The remaining notes are on the crystal's structure and ground state.", "Learned potentials relaxed some other structures of this formula and put them higher, and DFT didn't calculate them, so one may still be lower."]}, "run_times": {"this_property": ["Our DFT code, r²SCAN single point with Bader charges (20 atoms, 150 k-points): 14 s on 16 vCPUs (AMD EPYC)."]}}